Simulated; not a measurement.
{"series": "A radical breaks one of a surface atom's bonds (the etchant: X; the surface: Si(111), with one H on each top Si atom; the site: 1; the bond: to *Si (a back bond); the atom's end groups: X₂; the atom's bonds to the solid: 2; the atom that the radical attacks: the reacting one; the earlier steps: 1 × HX)", "what_changes": "the halogen X", "about": "These values are gathered from the members' own records, and the series may have further members that aren't given here. A pair of members is compared in the methods that have both. The methods disagree on it if two put it in opposite orders, each by more than any stated margin, and it's otherwise too close to tell if one is within that margin. Signs are counted likewise. A percentage is null where the mean size is within the margin. Agreement between methods doesn't show that they're right.", "quantities": [{"quantity": "the largest rise on the whole way from the reactants to the products, any desorption included, in eV", "methods_and_checks": ["Plane-wave PAW DFT on slabs in the DFT code, with no zero-point terms. A learned potential proposed the structures, r²SCAN+rVV10 converged them, and any other method is a single point on those. For five abstractions of H from silanes and germane by H or Br atoms in the gas, whose measured activation energies are 0.03 to 0.22 eV, r²SCAN+rVV10 and HSE06-D3(BJ) gave no barrier, and CCSD(T) on r²SCAN+rVV10's paths was 67% too low, so all missed our mark. The highest step of one atom's removal didn't predict the measured activation energies of eight whole etches of Si and SiO₂, and missed our mark. Three of those, all by halogens or their atoms, had a stage for which no path to a stable product was found, and the other five were off by 0.8 eV on average (about 80%). RPBE has no dispersion term, so can put a state that dispersion binds, as it does a large adsorbed molecule, far too high. The methods' agreement is therefore also counted without it. A value “on a cluster” is a hybrid's on the slab, corrected to the named method on a cluster that is cut from it, and so isn't independent of that hybrid's."], "members": [{"member": "F", "note": "No saddle was found. Its own record lists a doubt. Its path was found by leading the etchant in along one line, and a free one may react elsewhere first.", "r²SCAN+rVV10": 0.0}, {"member": "Cl", "note": "No saddle was found. Its own record lists a doubt. A search for the etchant's first reaction there has a record of its own. Its path was found by leading the etchant in along one line, and a free one may react elsewhere first.", "r²SCAN+rVV10": 0.0}, {"member": "Br", "note": "Only a later part of the step has a saddle. One of its states has partly filled levels, and so no true spin state. "}, {"member": "I", "note": "Its own record lists a doubt. One of its states has partly filled levels, and so no true spin state.", "r²SCAN+rVV10": 0.73, "HSE06-D3(BJ)": 0.91, "rev-vdW-DF2": 0.53, "RPBE": 0.79}]}, {"quantity": "the reaction energy, in eV", "methods_and_checks": ["Plane-wave PAW DFT on slabs in the DFT code, with no zero-point terms. A learned potential proposed the structures, r²SCAN+rVV10 converged them, and any other method is a single point on those. For five abstractions of H from silanes and germane by H or Br atoms in the gas, whose measured activation energies are 0.03 to 0.22 eV, r²SCAN+rVV10 and HSE06-D3(BJ) gave no barrier, and CCSD(T) on r²SCAN+rVV10's paths was 67% too low, so all missed our mark. The highest step of one atom's removal didn't predict the measured activation energies of eight whole etches of Si and SiO₂, and missed our mark. Three of those, all by halogens or their atoms, had a stage for which no path to a stable product was found, and the other five were off by 0.8 eV on average (about 80%). RPBE has no dispersion term, so can put a state that dispersion binds, as it does a large adsorbed molecule, far too high. The methods' agreement is therefore also counted without it. A value “on a cluster” is a hybrid's on the slab, corrected to the named method on a cluster that is cut from it, and so isn't independent of that hybrid's."], "members": [{"member": "F", "note": "Its own record lists a doubt.", "r²SCAN+rVV10": -4.11, "CCSD(T) on a cluster": -4.01, "HSE06-D3(BJ)": -3.88, "rev-vdW-DF2": -4.17, "RPBE": -3.75, "ωB97M-V on a cluster": -4.0}, {"member": "Cl", "note": "Its own record lists a doubt. A search for the etchant's first reaction there has a record of its own.", "r²SCAN+rVV10": -1.78, "CCSD(T) on a cluster": -1.55, "HSE06-D3(BJ)": -1.69, "rev-vdW-DF2": -1.76, "RPBE": -1.41, "ωB97M-V on a cluster": -1.7}, {"member": "Br", "note": "Its own record lists a doubt. One of its states has partly filled levels, and so no true spin state. ", "r²SCAN+rVV10": -1.12, "CCSD(T) on a cluster": -0.9, "HSE06-D3(BJ)": -1.05, "rev-vdW-DF2": -1.12, "RPBE": -0.74, "ωB97M-V on a cluster": -0.93}, {"member": "I", "note": "Its own record lists a doubt. One of its states has partly filled levels, and so no true spin state.", "r²SCAN+rVV10": -0.41, "CCSD(T) on a cluster": -0.23, "HSE06-D3(BJ)": -0.44, "rev-vdW-DF2": -0.49, "RPBE": -0.08, "ωB97M-V on a cluster": -0.24}], "agreement": {"margin": 0.03, "all methods but CCSD(T) on a cluster and RPBE and ωB97M-V on a cluster": {"on_each_member's_sign": {"agree": 4, "disagree": 0}, "on_each_pair's_order": {"agree": 6, "disagree": 0}}, "all methods": {"on_each_member's_sign": {"agree": 4, "disagree": 0}, "on_each_pair's_order": {"agree": 6, "disagree": 0}}, "HSE06-D3(BJ) against r²SCAN+rVV10": {"on_each_member's_sign": {"agree": 4, "disagree": 0}, "on_each_pair's_order": {"agree": 6, "disagree": 0}, "mean_difference": 0.09, "mean_absolute_difference_as_percent_of_the_mean_size": 5.7, "mean_absolute_difference_in_changes_between_members_as_percent_of_their_mean_size": 6.8}, "rev-vdW-DF2 against r²SCAN+rVV10": {"on_each_member's_sign": {"agree": 4, "disagree": 0}, "on_each_pair's_order": {"agree": 6, "disagree": 0}, "mean_difference": -0.03, "mean_absolute_difference_as_percent_of_the_mean_size": 2.2, "mean_absolute_difference_in_changes_between_members_as_percent_of_their_mean_size": 3.1}, "CCSD(T) on a cluster against r²SCAN+rVV10": {"on_each_member's_sign": {"agree": 4, "disagree": 0}, "on_each_pair's_order": {"agree": 6, "disagree": 0}, "mean_difference": 0.183, "mean_absolute_difference_as_percent_of_the_mean_size": 9.8, "mean_absolute_difference_in_changes_between_members_as_percent_of_their_mean_size": 3.7}, "RPBE against r²SCAN+rVV10": {"on_each_member's_sign": {"agree": 4, "disagree": 0}, "on_each_pair's_order": {"agree": 6, "disagree": 0}, "mean_difference": 0.36, "mean_absolute_difference_as_percent_of_the_mean_size": 19.4, "mean_absolute_difference_in_changes_between_members_as_percent_of_their_mean_size": 1.4}, "ωB97M-V on a cluster against r²SCAN+rVV10": {"on_each_member's_sign": {"agree": 4, "disagree": 0}, "on_each_pair's_order": {"agree": 6, "disagree": 0}, "mean_difference": 0.138, "mean_absolute_difference_as_percent_of_the_mean_size": 7.4, "mean_absolute_difference_in_changes_between_members_as_percent_of_their_mean_size": 3.3}}}, {"quantity": "the adsorption energy, in eV", "methods_and_checks": ["Plane-wave PAW DFT on slabs in the DFT code, with no zero-point terms. A learned potential proposed the structures, r²SCAN+rVV10 converged them, and any other method is a single point on those. For five abstractions of H from silanes and germane by H or Br atoms in the gas, whose measured activation energies are 0.03 to 0.22 eV, r²SCAN+rVV10 and HSE06-D3(BJ) gave no barrier, and CCSD(T) on r²SCAN+rVV10's paths was 67% too low, so all missed our mark. The highest step of one atom's removal didn't predict the measured activation energies of eight whole etches of Si and SiO₂, and missed our mark. Three of those, all by halogens or their atoms, had a stage for which no path to a stable product was found, and the other five were off by 0.8 eV on average (about 80%). RPBE has no dispersion term, so can put a state that dispersion binds, as it does a large adsorbed molecule, far too high. The methods' agreement is therefore also counted without it. A value “on a cluster” is a hybrid's on the slab, corrected to the named method on a cluster that is cut from it, and so isn't independent of that hybrid's."], "members": [{"member": "Br", "note": "Its own record lists a doubt. One of its states has partly filled levels, and so no true spin state. ", "r²SCAN+rVV10": -0.57, "CCSD(T) on a cluster": -0.34, "HSE06-D3(BJ)": -0.54, "rev-vdW-DF2": -0.65, "RPBE": -0.25, "ωB97M-V on a cluster": -0.4}, {"member": "I", "note": "Its own record lists a doubt. One of its states has partly filled levels, and so no true spin state.", "r²SCAN+rVV10": -0.64, "CCSD(T) on a cluster": -0.46, "HSE06-D3(BJ)": -0.69, "rev-vdW-DF2": -0.7, "RPBE": -0.28, "ωB97M-V on a cluster": -0.5}], "agreement": {"margin": 0.03, "all methods but CCSD(T) on a cluster and RPBE and ωB97M-V on a cluster": {"on_each_member's_sign": {"agree": 2, "disagree": 0}, "on_each_pair's_order": {"agree": 1, "disagree": 0}}, "all methods": {"on_each_member's_sign": {"agree": 2, "disagree": 0}, "on_each_pair's_order": {"agree": 0, "disagree": 0, "too_close_to_tell": 1}}, "HSE06-D3(BJ) against r²SCAN+rVV10": {"on_each_member's_sign": {"agree": 2, "disagree": 0}, "on_each_pair's_order": {"agree": 1, "disagree": 0}, "mean_difference": -0.01, "mean_absolute_difference_as_percent_of_the_mean_size": 6.6, "mean_absolute_difference_in_changes_between_members_as_percent_of_their_mean_size": 114.3}, "rev-vdW-DF2 against r²SCAN+rVV10": {"on_each_member's_sign": {"agree": 2, "disagree": 0}, "on_each_pair's_order": {"agree": 1, "disagree": 0}, "mean_difference": -0.07, "mean_absolute_difference_as_percent_of_the_mean_size": 11.6, "mean_absolute_difference_in_changes_between_members_as_percent_of_their_mean_size": 28.6}, "CCSD(T) on a cluster against r²SCAN+rVV10": {"on_each_member's_sign": {"agree": 2, "disagree": 0}, "on_each_pair's_order": {"agree": 1, "disagree": 0}, "mean_difference": 0.205, "mean_absolute_difference_as_percent_of_the_mean_size": 33.9, "mean_absolute_difference_in_changes_between_members_as_percent_of_their_mean_size": 71.4}, "RPBE against r²SCAN+rVV10": {"on_each_member's_sign": {"agree": 2, "disagree": 0}, "on_each_pair's_order": {"agree": 0, "disagree": 0, "too_close_to_tell": 1}, "mean_difference": 0.34, "mean_absolute_difference_as_percent_of_the_mean_size": 56.2, "mean_absolute_difference_in_changes_between_members_as_percent_of_their_mean_size": 57.1}, "ωB97M-V on a cluster against r²SCAN+rVV10": {"on_each_member's_sign": {"agree": 2, "disagree": 0}, "on_each_pair's_order": {"agree": 1, "disagree": 0}, "mean_difference": 0.155, "mean_absolute_difference_as_percent_of_the_mean_size": 25.6, "mean_absolute_difference_in_changes_between_members_as_percent_of_their_mean_size": 42.9}}}]}